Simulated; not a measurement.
{"formula": "WTe2", "space_group": "P6_3/mmc", "property": "point defect", "of": {"defect": "Nb on W's site"}, "method": {"name": "HSE06 supercell at one k-point, with the atoms held where r²SCAN+rVV10 left them after a search in PBEsol, and corrected for its size", "program": "VASP 6.6.1, with our DFT code for the band gap and the permittivities, our DFT code for the step to the valence-band top, and pydefect 0.10.1 for the correction", "known_error": "Only two deep acceptors' levels were checked, which were 0.06 and 0.13 eV deeper than measured. Any check of this hybrid's levels against measurement, here or in the notes, used r²SCAN's step from the supercell's highest filled level to the valence-band top. None was repeated with the hybrid's own step, which is used here. That step is calculated in our DFT code, and is taken to be the same in VASP."}, "notes": ["Charges from +2 to −1 were calculated, in a supercell of 54 atoms whose images lie 10.6 Å apart. There, at one mean-value k-point, away from Γ, VASP relaxed 13 defect structures with PBEsol, and then, with r²SCAN+rVV10, the best at each charge that the defect held. A relaxation stops, often at its first step in the second functional, once it is predicted to gain under 4 meV more in the first or 8 meV in the second, and that gain is counted. One that runs out of steps may have up to 50 meV left. The size correction (after Kumagai and Oba) uses a static permittivity of 8.3 to 18.5 by axis.", "Where Nb has a partly filled d or f shell, its levels are less sure, since its structures and spins come from semilocal functionals, and a hybrid too can misplace such a shell.", "Each charge's spin was chosen at a k-point that splits degenerate levels, and in PBEsol unless another came close there, so a higher one may be the true one. Only the nearest neighbours are listed, so longer bonds may be left out.", "The remaining notes are on the crystal's structure and ground state.", "A real form can lie above another if it is made at high pressure or temperature. DFT can also misrank two forms, as r²SCAN puts rutile above anatase, and hcp Co above bcc.", "Without spin–orbit coupling, a narrow gap in r²SCAN+rVV10 of a compound of Sb, Te, Hg or Tl can be too wide as well as too narrow.", "With spin–orbit coupling a gap in r²SCAN+rVV10 is usually too narrow, so it needn't be nearer the real one than the gap without."], "caution": "Some of these results are doubtful; see the notes after them.", "structure": {"cell": {"a": 3.539, "c": 14.212}, "sites": [["W", "2c", "1/3", "2/3", 0.25], ["Te", "4f", "1/3", "2/3", 0.6234]], "relaxed_in": "r²SCAN+rVV10", "starting_structure": "a calculated one from the Materials Project"}, "values": {"host_band_gap_eV": 1.24, "stable_charges": [0, -1], "transition_levels": [{"charges": "0/-1", "above_valence_band_eV": null, "below_conduction_band_eV": null}]}, "ground_state": {"method": "r²SCAN+rVV10", "program": "our DFT code", "energy_above_hull_meV_per_atom": 30, "magnetic_order": "none"}, "notes_on_the_results": {"notes": ["VASP then ran HSE06 on three of the defect's structures and on the perfect cell, with the atoms held. Those are the states that were stable in r²SCAN or might become so, with any other spin that lay lowest in PBEsol but that neither of the two could hold, and the hybrid hasn't tested any other charge. The valence-band top is the perfect cell's highest level, moved by HSE06's own step from its k-point to the true top, and the gap of 1.2 eV is HSE06's by our DFT code. These values leave out spin–orbit coupling, which narrows the ground state's gap by 0.19 eV. The step from the perfect cell's highest filled level to the valence-band top is 0.22 eV, by two HSE06 runs in our DFT code on r²SCAN+rVV10's structures: the perfect supercell at its one k-point, and the crystal's own cell on a k-mesh. Having only one k-point shifts that level, usually downwards through the exact exchange, and counting the step from it cancels that error.", "A carrier is widely spread in the hybrid. In so small a cell its exchange with itself and the size correction then make its level too deep, so that isn't settled. In our tests such acceptors came out 0.15 to 0.35 eV deeper than measured.", "As the Fermi level rises through the gap, the defect's charge goes from 0 to −1. (0/−1) isn't settled, and came out 0.13 eV above the valence-band top and 1.11 eV below the conduction-band bottom. No positive state was found to be stable in the gap (though the crossing (+1/0) lies only 0.07 eV inside the valence band).", "Counting from the valence-band top, the study from r²SCAN+rVV10's energies, in the same gap, has (0/−1) at 0.07 eV.", "At a charge of 0, with one unpaired electron, it has 6 Te at 2.77 Å, where W had 6 Te at 2.72 Å. At a charge of −1, it has 6 Te at 2.76 Å, where W had 6 Te at 2.72 Å.", "At a charge of 0 a carrier has a wide orbital, which in so small a cell gains up to 0.09 eV too much by exchange with itself, so it may be bound that much less.", "The remaining notes are on the crystal's structure and ground state.", "The crystal lies 30 meV per atom above another structure of this formula, one from the Materials Project in space group Pmn2_1."]}, "run_times": {"this_property": ["Our DFT code, r²SCAN single point, 2 runs (6 atoms): 4 s (98 k-points) and 4 s (363 k-points) on 4 vCPUs (AMD EPYC 9R45).", "Our DFT code, r²SCAN single point with band energies, 4 runs (6 atoms): from 4 s (98 k-points, bands at 24 k-points) to 9 s (128 k-points, bands at 4 k-points) on 4 vCPUs, summing to 25 s.", "Our DFT code, HSE06 single point with band energies (6 atoms, 128 k-points, bands at 2 k-points): 77 s on 16 vCPUs (Intel Xeon).", "Our DFT code, r²SCAN DFPT Γ-point phonons, permittivity and Born charges with their ground state (6 atoms, 243 k-points, further k-points of its own for the field's response): 71 s on 4 vCPUs (AMD EPYC 9R45).", "pydefect, finite-size charge corrections, 16 runs: 2 to 4 s each on 4 vCPUs (Intel Xeon), summing to 47 s.", "Our DFT code, HSE06 single point of the perfect supercell for the step to the valence-band top (54 atoms, 1 k-point): 17 s on 16 vCPUs (Intel Xeon).", "Our DFT code, HSE06 single point with band edges for the step to the valence-band top (6 atoms, 128 k-points): 6 s on 16 vCPUs (Intel Xeon).", "Its runs, timed or not, include those on the perfect crystal, and the semilocal search for the defect's structures."]}}